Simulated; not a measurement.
{"formula": "Pa2PoO7", "space_group": "R-3m", "property": "refractive index and optical absorption", "method": {"name": "r²SCAN by independent particles, moved to HSE06's gap, without excitons, local fields, phonons or spin–orbit coupling", "program": "dft", "known_error": "In our tests on 54 crystals with direct gaps over 1.2 eV, it missed the refractive index measured below the gap by 3% on average, while Abbe numbers were about a quarter too high, and absorption near the edge was often only half the measured."}, "notes": ["If p, d or f levels of Pa and Po form a band edge, spin–orbit coupling mixes them, which can brighten a weak or forbidden transition, though not one that parity forbids. r²SCAN misplaces the f levels of Pa, so the transitions from or to them are unreliable.", "The onsets share the error of HSE06's gap. In our three tests on gaps that end in an empty f level, HSE06 without spin–orbit coupling lay 0 to 1.1 eV above the measured optical gap.", "Coordinates of k are in the reciprocal axes of the conventional cell.", "The remaining notes are on the crystal's structure and ground state.", "Nearly all the compounds of Po from which the hull is built are copies of like elements' compounds, so a missing competing phase is likelier than usual.", "Few compounds of Pa have been made, so a missing competing phase is likelier than usual.", "Where empty 5f levels set the gap, that in r²SCAN can be far narrower than a hybrid functional's, and we haven't tested it against measurement.", "With spin–orbit coupling a gap in r²SCAN is usually too narrow, so it needn't be nearer the real one than the gap without."], "caution": "Some of these results are doubtful; see the notes after them.", "values": {"refractive_index_at_long_wavelengths": 2.36, "electronic_permittivity": 5.57, "refractive_index_at_589_nm": 2.44, "refractive_index_at_589_nm_by_polarisation": {"across c": 2.42, "along c": 2.48}, "birefringence_at_long_wavelengths": 0.048, "birefringence_at_589_nm": 0.055, "abbe_number": 23, "onset_of_direct_absorption_at_1_per_μm_eV": 4.63, "onset_above_band_gap_eV": 0.11, "onset_of_direct_absorption_at_10_per_μm_eV": 4.65, "direct_absorption_at_589_nm_per_μm": 0, "efficiency_of_an_ideal_solar_cell_0.5_μm_thick_by_direct_absorption_percent": 0.0}, "structure": {"cell": {"a": 3.861, "c": 31.448}, "sites": [["Pa", "6c", 0, 0, 0.4336], ["Po", "3a", 0, 0, 0], ["O", "3b", 0, 0, 0.5], ["O", "6c", 0, 0, 0.0737], ["O", "6c", 0, 0, 0.2207], ["O", "6c", 0, 0, 0.358]], "relaxed_in": "r²SCAN", "starting_structure": "a guess, made by putting other elements into another crystal's structure, with its cell estimated from like compounds, by learned potentials and a fit to DFT's volumes"}, "ground_state": {"method": "r²SCAN", "program": "dft", "energy_above_hull_meV_per_atom": 25, "magnetic_order": "none"}, "notes_on_the_results": {"notes": ["Every transition is moved up by 1.21 eV, which makes the least direct gap 4.63 eV, as in HSE06. The band gap in HSE06 is 4.52 eV, and without phonons nothing is absorbed between the two.", "The transition across r²SCAN's least direct gap, at a point near k = (0.18, 0.18, 0), is weak: its Kane energy 2|p|²/m is 0.22 eV, as a mean over polarisations (0.33 across c and 0.00 along c). The first transition at that point whose mean Kane energy is 1 eV or more lies 2.21 eV higher. But absorption is strong just above that gap, so the transition across the least direct gap doesn't describe the edge.", "Up to 12 eV, the mean ε₂, smoothed by 0.1 eV, has peaks of 8.7 at 5.8 eV and 8.0 at 6.9 eV.", "Spin–orbit coupling, which is left out, narrows the least direct gap by 1.11 eV, and may move the onsets by as much. A solar cell's efficiency could be far from this one."]}, "run_times": {"this_property": ["HSE06 single point with band energies (10 atoms, 49 k-points, bands at 7 k-points): 53 s on 16 vCPUs (Intel Xeon).", "r²SCAN single point with independent-particle optics, 2 runs (10 atoms, 128 k-points): 7 s (1 k-point for the optics, 41 empty bands) and 3.8 min (54 empty bands, k·p interpolation between the k-points) on 4 vCPUs (AMD EPYC).", "Together these used 30 vCPU-minutes."]}}